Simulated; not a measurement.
{"title": "On LiF(100), Al(CH₃)₂(OCH₃) hands one OCH₃ to one Li atom, and leaves with one of the surface's halogen atoms", "sort": "barrier of a ligand exchange", "process": "A model of a step in thermal atomic layer etching. Materials and reagents are varied systematically, so this pair needn't be a known or workable etch.", "equation": "F* + Al(CH₃)₂(OCH₃) → OCH₃* + AlF(CH₃)₂", "notation": "A star marks what is bound to the surface. Each gas is the one written molecule, though some would condense or form dimers, as those of Al and Ga do strongly.", "surface": "LiF(100). The reacting atom is one of the top Li atoms, chosen for its low coordination. It starts with 5 F as neighbours, of which no F is terminal. Only paths that hand the ligand to that atom were searched.", "series": [{"series": "On fluorides and fluorinated surfaces, Al(CH₃)₂(OCH₃) hands one OCH₃ to a metal atom, and leaves with one of the surface's halogen atoms", "what_changes": "the surface", "here": "LiF(100)"}, {"series": "On LiF(100), a reagent hands one OCH₃ to one Li atom, and leaves with one of the surface's halogen atoms", "what_changes": "the reagent", "here": "Al(CH₃)₂(OCH₃)"}, {"series": "On LiF(100), Al(CH₃)₂L hands one L to one Li atom, and leaves with one of the surface's halogen atoms", "what_changes": "the ligand L", "here": "OCH₃"}], "method": {"slab": "The slab was cut from the crystal, at r²SCAN+rVV10's lattice, as a stoichiometric and nonpolar one whose ending the learned potential PET-MAD chose. Both its sides were relaxed in r²SCAN+rVV10 before its lowest atoms were held. For this record DFT relaxed all but the 60 held atoms of the slab's 150 (Li₇₅F₇₅), in a periodic cell of 11.58 by 11.58 Å at 118° (1.18 nm²) that is 25 Å high.", "dft": "Plane-wave PAW DFT, with a cutoff of 570 eV (around which the plane waves fade out), the Γ point alone, Gaussian smearing of 0.02 eV and a dipole correction. Each gas is one molecule in a box, at the same cutoff. Structures were converged on r²SCAN+rVV10's own forces, to 0.03 eV/Å unless a doubt says otherwise, by our optimiser, in which a learned potential only chooses the next point. Each energy is then a single point with a search for lower electronic states, magnetic ones included. The values in HSE06-D3(BJ), rev-vdW-DF2, RPBE and ωB97M-V are such single points on r²SCAN+rVV10's structures, and not those methods' own minima or saddles. RPBE has no dispersion term, so can put a state that dispersion binds, as it does a large adsorbed molecule, far too high.", "search": "Paths were searched with the potential PET-MAD (PET-MAD-S 1.6, learned from r²SCAN without spin), with D3(BJ) added. From 16 choices of reacting atoms it relaxed 222 poses with the bonds half made, tried to climb from 44 of them to saddles, and drove the bonds from 20 other starts, and found 26 paths, repeats included. The choices were of these sorts: Al goes to a bridging F of the same Li atom; Al goes to a bridging F that isn't bonded to that Li atom. 2 of the lowest paths were then tried in DFT. The record gives one that runs downhill from the gas if there is one, and otherwise the lowest, preferring those without side reactions. Each saddle has a negative curvature in DFT, and was followed down on both sides. A lower path, or another reaction altogether, may exist. Any barrier between the gas and the path's start wasn't searched for in DFT. Where a path's products lie above its saddle, it was ranked mostly by their energy in the potential. The potential also searched for deeper bound states, from about 30 starts in which the ligand had already passed. In r²SCAN+rVV10, none had a rise to the products over 0.1 eV above the path's largest.", "zero_point_terms": "They are harmonic, from the vibrations of 9 atoms at and around the reacting bonds, with all the others held. None is given for a value whose free molecule isn't wholly among those atoms.", "warnings": "The optimiser's points go through the program's interface for dynamics, which can warn of a trajectory's energy whenever the search jumps to an unrelated structure. A real change of electronic state at a given structure shows against its single point, and is then listed as a doubt."}, "known_errors": ["This sort missed our check against the temperatures at which chlorosilanes begin to exchange Cl for F on fluoride powders, which tests only an order. Over 14 cases, the path's highest point over the free reagent in r²SCAN+rVV10 put 16 of 22 like pairs (73%) in the measured order, where the mark was 75% and chance gives 50%. No other reagent or sort of surface was tested. Si(CH₃)₄, which doesn't react, lay above SiCl₄ on 5 of the 5 fluorides that have both values, where the mark was 5 of 6. No single step's measured barrier was found.", "A search with twice the effort and another seed led DFT to a highest saddle or a product over 0.1 eV lower in 8 of 28 repeated cases (by up to 1.19 eV), and to another sort of outcome in 3. On bare oxides alone, it found a lower one in 4 of 7. A finer k-mesh changed 14 cases' energies by 0.003 eV on average (0.4% of their mean size), and by at most 0.01.", "Molecules and crystals passed our check of the changes between like cases, against measured or tabulated enthalpies, which include the vibrations that these energies lack. r²SCAN+rVV10's mean errors, with their shares of the enthalpies' mean size, were 0.17 eV (5%) for 19 sublimations of halides, 0.10 eV (9%) for 13 gaseous dimers and adducts, 0.31 eV (33%) for 9 gas reactions that each exchange two to four F for Cl (half of it from InF₃ alone) and 0.33 eV (35%) for 4 reactions that form gaseous acetylacetonates. In the first two groups its values mostly lie above the enthalpies. On r²SCAN+rVV10's structures the four shares were 4, 8, 50 and 52% in HSE06-D3(BJ); 11, 10, 39 and 46% in rev-vdW-DF2; 43, 42, 41 and 53% in RPBE; 4, 5, 35 and 24% in ωB97M-V.", "Energies are electronic ones, extrapolated to no smearing, with no zero-point, thermal or entropy terms and no spin–orbit coupling. They hold for this slab and coverage, and the slab's size wasn't varied for this case."], "doubts": ["Some of these results are doubtful; see the notes after them."], "reacting_bonds": {"site_and_mechanism": "Al goes to a bridging F that isn't bonded to that Li atom", "bonds_to_form": ["O160–Li52", "Al151–F126"], "bonds_to_break": ["Al151–O160"], "bonds_free_to_break_or_stay": ["F126–Li49", "F126–Li53", "F126–Li55", "F126–Li56", "F126–Li70"]}, "outcome": "One saddle was found on the path. The step's largest rise is from the path's start to the products apart.", "values": [{"quantity": "barrier", "definition": "The energy of the saddle less that of the path's start.", "eV": {"r²SCAN+rVV10": 1.41, "HSE06-D3(BJ)": 1.39, "rev-vdW-DF2": 1.36, "RPBE": 1.45, "ωB97M-V": 1.39}, "agreement": "The slab's 4 methods with dispersion span 0.05 eV, or 4% of r²SCAN+rVV10's value.", "zero_point_term_to_add_eV": {"r²SCAN+rVV10": -0.02}}, {"quantity": "saddle's energy from the gas", "definition": "The energy of the saddle less that of the reactants apart. It's negative where the saddle lies below the gas's level.", "eV": {"r²SCAN+rVV10": -0.16, "HSE06-D3(BJ)": -0.36, "rev-vdW-DF2": 0.09, "RPBE": 1.03, "ωB97M-V": -0.1}, "agreement": "The slab's 4 methods with dispersion disagree on the sign, and span 0.45 eV, at least twice the size of r²SCAN+rVV10's value. RPBE, without dispersion, has the opposite sign to r²SCAN+rVV10."}, {"quantity": "reverse barrier", "definition": "The energy of the saddle less that of the path's end.", "eV": {"r²SCAN+rVV10": 0.86, "HSE06-D3(BJ)": 0.86, "rev-vdW-DF2": 0.77, "RPBE": 0.81, "ωB97M-V": 0.83}, "agreement": "The slab's 4 methods with dispersion span 0.09 eV, or 10% of r²SCAN+rVV10's value.", "zero_point_term_to_add_eV": {"r²SCAN+rVV10": -0.03}}, {"quantity": "largest rise", "definition": "Each method's own largest rise from one state to a later one, between the reactants and the products, among the states that it calculated. In r²SCAN+rVV10 it's from the path's start to the products apart.", "eV": {"r²SCAN+rVV10": 1.99, "HSE06-D3(BJ)": 2.07, "rev-vdW-DF2": 1.71, "RPBE": 1.45, "ωB97M-V": 1.9}, "agreement": "The slab's 4 methods with dispersion span 0.36 eV, or 18% of r²SCAN+rVV10's value."}, {"quantity": "adsorption energy", "definition": "The energy of the path's start less that of the reactants apart. It's negative where the gas binds. That state is a chemically bound adduct, with Al151–F123 formed. Only places near the reacting sites were searched.", "eV": {"r²SCAN+rVV10": -1.57, "HSE06-D3(BJ)": -1.76, "rev-vdW-DF2": -1.27, "RPBE": -0.41, "ωB97M-V": -1.49}, "agreement": "The slab's 4 methods with dispersion agree on the sign, and span 0.49 eV, or 31% of r²SCAN+rVV10's value. RPBE, without dispersion, has the same sign as r²SCAN+rVV10."}, {"quantity": "reaction energy", "definition": "The energy of the products apart less that of the reactants apart. It's negative where the step releases energy. The surface after was relaxed from this path's end, and may not be in its lowest form.", "eV": {"r²SCAN+rVV10": 0.42, "HSE06-D3(BJ)": 0.31, "rev-vdW-DF2": 0.44, "RPBE": 0.62, "ωB97M-V": 0.41}, "agreement": "The slab's 4 methods with dispersion agree on the sign, and span 0.13 eV, or 31% of r²SCAN+rVV10's value. RPBE, without dispersion, has the same sign as r²SCAN+rVV10."}, {"quantity": "reaction energy before anything leaves", "definition": "The energy of the path's end less that of the reactants apart.", "eV": {"r²SCAN+rVV10": -1.02, "HSE06-D3(BJ)": -1.22, "rev-vdW-DF2": -0.69, "RPBE": 0.23, "ωB97M-V": -0.93}, "agreement": "The slab's 4 methods with dispersion agree on the sign, and span 0.53 eV, or 52% of r²SCAN+rVV10's value. RPBE, without dispersion, has the opposite sign to r²SCAN+rVV10."}, {"quantity": "desorption energy of what leaves", "definition": "The energy of the products apart less that of the path's end. It includes the surface's relaxation afterwards, and no barrier to it was searched for.", "eV": {"r²SCAN+rVV10": 1.44, "HSE06-D3(BJ)": 1.53, "rev-vdW-DF2": 1.13, "RPBE": 0.39, "ωB97M-V": 1.35}, "agreement": "The slab's 4 methods with dispersion agree on the sign, and span 0.40 eV, or 28% of r²SCAN+rVV10's value. RPBE, without dispersion, has the same sign as r²SCAN+rVV10."}], "notes": ["The potential also found a route to the products apart with no saddle, whose top it puts at +0.2 eV, so the gas may be able to leave without crossing this one.", "No rate is given, since the barrier or the vibrations that were calculated don't support one."], "states": {"about": "All of these are r²SCAN+rVV10's, unless a key names another method. An atom's number is its place in the cell, and a bonded neighbour is any atom within about 1.3 times the sum of the covalent radii, which at a saddle can be a mere contact. Energies count from the surface before the step, with any arriving gas far away. An imaginary wavenumber is from DFT's curvature along a direction that the optimiser's model gave, so its size is a lower limit. A slab's gap and edges are those of the whole thin slab at its k-points, surface states and underside included, so they aren't the material's own. Where a molecule has no bound empty level, its LUMO is a state of its box. The dipole is the whole cell's, and is positive where its positive end is on top.", "in_order": [{"state": "the surface before the step", "is": "a minimum", "lengths_Å": {"F126–Li49": 1.99, "F126–Li53": 1.99, "F126–Li55": 2.0, "F126–Li56": 1.99, "F126–Li70": 1.99}, "bonded_neighbours_Å": {"Li49": "F108 1.95, F127 1.99, F134 1.99, F121 1.99, F126 1.99", "Li52": "F110 1.95, F129 1.99, F124 1.99, F122 1.99, F123 1.99", "Li53": "F109 1.95, F124 1.99, F126 1.99, F121 1.99, F123 1.99", "Li55": "F118 1.99, F108 1.99, F111 1.99, F109 1.99, F87 2.00, F126 2.00", "Li56": "F111 1.95, F123 1.99, F131 1.99, F126 1.99, F125 1.99", "Li70": "F118 1.95, F133 1.99, F125 1.99, F126 1.99, F134 1.99", "F126": "Li53 1.99, Li70 1.99, Li56 1.99, Li49 1.99, Li55 2.00"}, "bader_charges_e": {"Li49": 0.92, "Li52": 0.92, "Li53": 0.92, "Li55": 0.91, "Li56": 0.92, "Li70": 0.92, "F126": -0.91}, "gap_eV": {"r²SCAN+rVV10": 7.77, "HSE06-D3(BJ)": 8.75}, "band_edges_from_the_vacuum_eV": {"r²SCAN+rVV10": {"highest_filled": -8.18, "lowest_empty": -0.41}, "HSE06-D3(BJ)": {"highest_filled": -9.27, "lowest_empty": -0.53}}, "dipole_e_Å": -0.02}, {"state": "the arriving gas", "is": "a molecule of AlC₃H₉O", "lengths_Å": {"Al151–O160": 1.7}, "bonded_neighbours_Å": {"Al151": "O160 1.70, C156 1.94, C152 1.95", "O160": "C161 1.40, Al151 1.70"}, "bader_charges_e": {"Al151": 2.4, "O160": -1.43}, "homo_lumo_gap_eV": {"r²SCAN+rVV10": 5.98, "HSE06-D3(BJ)": 6.42}}, {"state": "the path's start", "is": "a minimum", "energy_eV": -1.57, "lengths_Å": {"O160–Li52": 3.58, "Al151–F126": 3.73, "Al151–O160": 1.75, "F126–Li49": 1.98, "F126–Li53": 1.98, "F126–Li55": 1.96, "F126–Li56": 1.99, "F126–Li70": 2.0}, "bonded_neighbours_Å": {"Li49": "F108 1.96, F134 1.97, F127 1.97, F126 1.98, F121 2.00", "Li52": "F122 1.90, F110 1.96, F129 1.99, F124 1.99, F123 2.14", "Li53": "F121 1.90, F109 1.93, F124 1.98, F126 1.98, F123 2.08", "Li55": "F126 1.96, F111 1.98, F118 1.98, F108 1.99, F109 1.99, F87 2.00", "Li56": "F125 1.90, F111 1.98, F131 1.99, F126 1.99, F123 2.14", "Li70": "F118 1.97, F134 1.97, F133 1.98, F125 1.99, F126 2.00", "F126": "Li55 1.96, Li53 1.98, Li49 1.98, Li56 1.99, Li70 2.00", "Al151": "O160 1.75, F123 1.84, C156 1.96, C152 1.97", "O160": "C161 1.41, Al151 1.75, Li62 1.96"}, "bader_charges_e": {"Li49": 0.92, "Li52": 0.92, "Li53": 0.91, "Li55": 0.91, "Li56": 0.91, "Li70": 0.92, "F126": -0.91, "Al151": 2.47, "O160": -1.42, "sum over the atoms from the gas": 0.0}, "gap_eV": {"r²SCAN+rVV10": 5.19, "HSE06-D3(BJ)": 5.75}, "dipole_e_Å": -0.33, "other_bonds_since_the_reactants": "Li62–O160 and F123–Al151 formed, and Li54–F123 parted"}, {"state": "the saddle", "is": "a saddle", "energy_eV": -0.16, "lengths_Å": {"O160–Li52": 2.1, "Al151–F126": 1.94, "Al151–O160": 2.01, "F126–Li49": 1.96, "F126–Li53": 3.17, "F126–Li55": 3.52, "F126–Li56": 3.15, "F126–Li70": 1.95}, "angles_deg": {"Al151–O160–Li52": 129, "O160–Al151–F126": 154, "Li49–F126–Al151": 122, "Li53–F126–Al151": 57, "Li55–F126–Al151": 91, "Li56–F126–Al151": 58, "Li70–F126–Al151": 123}, "imaginary_wavenumber_per_cm": 59, "bonded_neighbours_Å": {"Li49": "F127 1.95, F126 1.96, F134 1.99, F121 2.11, F108 2.26", "Li52": "F122 1.97, F129 2.01, F124 2.04, F110 2.15, O160 2.10", "Li53": "F124 1.79, F121 1.80, F123 1.81, F109 1.94", "Li55": "F87 1.95, F108 1.96, F118 1.97, F111 2.00, F109 2.01, F123 2.33", "Li56": "F131 1.79, F125 1.80, F123 1.81, F111 1.94", "Li70": "F133 1.94, F126 1.95, F134 1.99, F125 2.10, F118 2.27", "F126": "Al151 1.94, Li70 1.95, Li49 1.96", "Al151": "F123 1.84, F126 1.94, C156 1.98, C152 1.98, O160 2.01", "O160": "C161 1.42, Al151 2.01, Li52 2.10, Li62 2.12"}, "bader_charges_e": {"Li49": 0.92, "Li52": 0.92, "Li53": 0.9, "Li55": 0.91, "Li56": 0.9, "Li70": 0.92, "F126": -0.92, "Al151": 2.49, "O160": -1.38}, "gap_eV": {"r²SCAN+rVV10": 4.65, "HSE06-D3(BJ)": 5.21}, "dipole_e_Å": -0.55, "other_bonds_since_the_reactants": "Li55–F123, Li62–O160 and F123–Al151 formed, and Li52–F123, Li54–F123 and Li62–F123 parted"}, {"state": "the path's end", "is": "a minimum", "energy_eV": -1.02, "lengths_Å": {"O160–Li52": 2.02, "Al151–F126": 1.71, "Al151–O160": 3.84, "F126–Li49": 3.48, "F126–Li53": 4.74, "F126–Li55": 4.64, "F126–Li56": 3.76, "F126–Li70": 1.9}, "bonded_neighbours_Å": {"Li49": "F127 1.90, F134 1.97, F108 1.98, F121 1.98, F123 2.19", "Li52": "F110 1.90, F122 1.94, F129 2.00, F124 2.04, H164 1.96, O160 2.02, C161 2.36", "Li53": "F124 1.91, F109 1.95, F121 1.96, F123 2.20, O160 2.02, C161 2.62", "Li55": "F87 1.90, F118 1.94, F111 1.96, F108 1.96, F109 1.97", "Li56": "F131 1.91, F111 1.98, F125 2.00, F123 2.14, O160 2.05", "Li70": "F133 1.86, F126 1.90, F134 2.01, F125 2.04, F118 2.10, F123 2.24", "F126": "Al151 1.71, Li70 1.90", "Al151": "F126 1.71, F123 1.83, C152 1.96, C156 1.96", "O160": "C161 1.41, Li53 2.02, Li52 2.02, Li62 2.04, Li56 2.05, Li54 2.22"}, "bader_charges_e": {"Li49": 0.92, "Li52": 0.91, "Li53": 0.91, "Li55": 0.91, "Li56": 0.91, "Li70": 0.91, "F126": -0.91, "Al151": 2.48, "O160": -1.36}, "gap_eV": {"r²SCAN+rVV10": 5.32, "HSE06-D3(BJ)": 5.85}, "dipole_e_Å": -0.42, "other_bonds_since_the_reactants": "Li49–F123, Li52–C161, Li52–H164, Li53–O160, Li53–C161, Li54–O160, Li56–O160, Li62–O160 and 3 more formed, and Li52–F123, Li54–F123 and Li62–F123 parted"}, {"state": "the surface after the step", "is": "a minimum", "lengths_Å": {"O160–Li52": 2.02}, "bonded_neighbours_Å": {"Li49": "F108 1.96, F123 1.96, F127 1.98, F134 1.99, F121 1.99", "Li52": "F110 1.93, F122 1.98, F129 2.01, F124 2.01, O160 2.02, C161 2.58", "Li53": "F109 1.93, F121 1.97, F123 2.01, F124 2.01, O160 2.03, C161 2.63", "Li55": "F118 1.98, F108 1.98, F111 1.99, F87 1.99, F109 1.99, F123 2.00", "Li56": "F111 1.93, F125 1.97, F123 2.01, F131 2.01, O160 2.03", "Li70": "F118 1.95, F123 1.97, F133 1.98, F134 1.99, F125 2.00", "O160": "C161 1.41, Li52 2.02, Li62 2.03, Li53 2.03, Li56 2.03, Li54 2.21"}, "bader_charges_e": {"Li49": 0.92, "Li52": 0.91, "Li53": 0.91, "Li55": 0.91, "Li56": 0.91, "Li70": 0.92, "O160": -1.36}, "gap_eV": {"r²SCAN+rVV10": 5.71, "HSE06-D3(BJ)": 6.44}, "band_edges_from_the_vacuum_eV": {"r²SCAN+rVV10": {"highest_filled": -6.13, "lowest_empty": -0.42}, "HSE06-D3(BJ)": {"highest_filled": -7.0, "lowest_empty": -0.56}}, "dipole_e_Å": 0.02, "other_bonds_since_the_reactants": "Li49–F123, Li52–C161, Li53–O160, Li53–C161, Li54–O160, Li55–F123, Li56–O160, Li62–O160 and 2 more formed, and Li52–F123, Li54–F123 and Li62–F123 parted"}, {"state": "the leaving gas", "is": "a molecule of AlC₂H₆F", "lengths_Å": {"Al151–F126": 1.66}, "bonded_neighbours_Å": {"F126": "Al151 1.66", "Al151": "F126 1.66, C156 1.94, C152 1.94"}, "bader_charges_e": {"F126": -0.89, "Al151": 2.41}, "homo_lumo_gap_eV": {"r²SCAN+rVV10": 6.15, "HSE06-D3(BJ)": 6.68}}]}, "structures": {"about": "Positions in Å of the reacting groups and the atoms that hold them, with the vacuum along +z. The minima and saddles are r²SCAN+rVV10's. The slab is periodic in its plane, so two bonded atoms may be printed a cell apart.", "the path's start": "Li49 7.16 0.33 13.93; Li52 5.86 5.89 13.97; Li53 6.57 3.01 13.93; Li54 4.75 4.10 11.90; Li55 5.45 1.36 11.99; Li56 3.70 2.28 13.99; Li62 2.89 5.20 14.17; Li70 4.44 -0.36 13.94; F87 5.45 1.37 10.00; F108 7.16 0.34 11.97; F109 6.45 3.08 12.00; F110 5.78 5.77 12.01; F111 3.77 2.41 12.01; F118 4.43 -0.34 11.97; F121 8.19 2.04 13.98; F122 6.83 7.51 13.98; F123 4.82 4.05 14.38; F124 7.50 4.76 13.96; F125 2.72 0.65 13.98; F126 5.46 1.36 13.96; F127 8.86 -0.68 13.98; F129 4.11 6.84 13.97; F131 2.05 3.38 13.96; F133 3.41 -2.05 13.98; F134 6.13 -1.35 13.98; Al151 4.57 4.20 16.20; C152 6.11 5.24 16.84; H153 6.24 6.22 16.36; H154 6.00 5.45 17.91; H155 7.06 4.71 16.74; C156 4.29 2.34 16.78; H157 3.46 1.83 16.30; H158 5.18 1.71 16.66; H159 4.05 2.34 17.85; O160 3.09 5.14 16.12; C161 2.83 6.33 16.81; H162 1.93 6.81 16.41; H163 2.65 6.15 17.88; H164 3.66 7.05 16.73", "the saddle": "Li49 7.16 0.23 14.29; Li52 5.79 5.83 14.19; Li53 6.85 3.18 13.83; Li54 4.78 4.06 11.86; Li55 5.44 1.40 11.93; Li56 3.37 2.30 13.83; Li62 3.06 5.14 14.16; Li70 4.46 -0.45 14.30; F87 5.45 1.37 9.99; F108 7.11 0.37 12.03; F109 6.52 3.10 11.92; F110 5.78 5.74 12.04; F111 3.69 2.39 11.92; F118 4.45 -0.29 12.04; F121 8.22 2.02 13.94; F122 6.81 7.50 14.03; F123 5.16 2.52 13.96; F124 7.56 4.83 13.95; F125 2.69 0.63 13.96; F126 5.60 0.71 15.38; F127 8.85 -0.69 14.03; F129 4.08 6.85 13.98; F131 1.98 3.42 13.93; F133 3.41 -2.06 14.04; F134 6.15 -1.45 13.98; Al151 5.16 2.55 15.80; C152 6.89 2.94 16.68; H153 7.36 3.88 16.37; H154 6.72 3.04 17.76; H155 7.63 2.15 16.56; C156 3.44 2.12 16.69; H157 2.55 2.58 16.25; H158 3.25 1.05 16.78; H159 3.48 2.51 17.72; O160 4.69 4.45 15.32; C161 4.45 5.21 16.50; H162 3.40 5.13 16.83; H163 5.07 4.88 17.33; H164 4.65 6.28 16.33", "the path's end": "Li49 7.24 0.28 13.99; Li52 5.80 5.84 13.86; Li53 6.54 3.16 13.97; Li54 4.77 4.10 12.03; Li55 5.44 1.35 11.89; Li56 3.64 2.44 14.03; Li62 3.05 5.14 13.93; Li70 4.34 -0.56 14.10; F87 5.45 1.37 9.99; F108 7.13 0.37 12.01; F109 6.44 3.04 12.03; F110 5.79 5.78 11.96; F111 3.79 2.39 12.06; F118 4.44 -0.32 12.01; F121 8.15 2.04 13.98; F122 6.80 7.50 13.96; F123 5.42 1.36 14.55; F124 7.54 4.79 13.96; F125 2.71 0.67 13.98; F126 4.55 -0.65 15.98; F127 8.88 -0.68 13.98; F129 4.07 6.86 13.94; F131 2.00 3.41 13.99; F133 3.37 -2.12 13.91; F134 6.17 -1.37 13.92; Al151 5.17 0.91 16.31; C152 7.01 0.89 17.00; H153 7.51 1.86 16.92; H154 7.02 0.62 18.06; H155 7.65 0.16 16.49; C156 3.71 1.94 17.11; H157 3.00 2.40 16.40; H158 3.11 1.22 17.68; H159 4.02 2.72 17.80; O160 4.79 4.13 14.24; C161 4.96 4.48 15.60; H162 4.01 4.55 16.15; H163 5.58 3.75 16.16; H164 5.46 5.46 15.75"}, "notes_on_the_results": {"doubts": ["The highest saddle lies 0.7 eV above the top of the potential's best path. Either the potential is that far off here, or DFT has lost a lower route."]}, "run_times": ["search for a molecule's low forms with the learned potential OrbMol-v2, 2 runs (10 to 14 atoms): 18 to 35 s each on 8 vCPUs (AMD EPYC).", "search for the step's paths with the learned potential PET-MAD and D3(BJ) (164 atoms): 5,842 s on 16 vCPUs (AMD EPYC).", "r²SCAN+rVV10 relaxation, with the learned potential PET-MAD choosing the steps, 7 runs (150 to 164 atoms): 24 to 108 s each on 16 vCPUs (AMD EPYC, Intel Xeon, Intel Xeon 6975P-C).", "r²SCAN+rVV10 single point, with a search for lower electronic states, 10 runs (150 to 164 atoms): 33 to 129 s each on 16 vCPUs (AMD EPYC, Intel Xeon).", "r²SCAN+rVV10 relaxation of a molecule in the DFT code, with the learned potential PET-MAD choosing the steps, 3 runs (10 to 14 atoms): 21 to 103 s each on 8 vCPUs (AMD EPYC, AMD EPYC 9755, Intel Xeon).", "r²SCAN+rVV10 single point of a molecule in the DFT code, with a search for lower electronic states, 5 runs (10 to 14 atoms): 26 to 70 s each on 8 vCPUs (AMD EPYC, AMD EPYC 9755, Intel Xeon).", "r²SCAN+rVV10 search for saddles and their ends in the DFT code, with the learned potential PET-MAD choosing the steps (164 atoms): 1,437 s on 16 vCPUs (Intel Xeon).", "rev-vdW-DF2 single point of a molecule in the DFT code, with a search for lower electronic states, 4 runs (10 to 14 atoms): 22 to 185 s each on 8 vCPUs (AMD EPYC, AMD EPYC 9755, Intel Xeon).", "RPBE single point of a molecule in the DFT code, with a search for lower electronic states, 4 runs (10 to 14 atoms): 12 to 37 s each on 8 vCPUs (AMD EPYC, AMD EPYC 9755, Intel Xeon).", "HSE06-D3(BJ) single point of a molecule in the DFT code, with a search for lower electronic states, 4 runs (10 to 14 atoms): 29 to 231 s each on 8 vCPUs (AMD EPYC, AMD EPYC 9755, Intel Xeon).", "ωB97M-V single point of a molecule in the DFT code, with a search for lower electronic states, 2 runs (10 to 14 atoms): 120 to 133 s each on 8 vCPUs (AMD EPYC 9755).", "rev-vdW-DF2 single point, with a search for lower electronic states, 3 runs (150 to 154 atoms): 28 to 59 s each on 16 vCPUs (AMD EPYC).", "RPBE single point, with a search for lower electronic states, 3 runs (150 to 154 atoms): 17 to 112 s each on 16 vCPUs (AMD EPYC, Intel Xeon).", "HSE06-D3(BJ) single point, with a search for lower electronic states, 2 runs (150 to 154 atoms): 15 to 36 s each on one H100.", "ωB97M-V single point, with a search for lower electronic states, 2 runs (150 to 154 atoms): 19 to 23 s each on one H100.", "rev-vdW-DF2 single points on 4 structures in the DFT code, with a search for lower electronic states (164 atoms): 307 s on 16 vCPUs (AMD EPYC 9755).", "RPBE single points on 4 structures in the DFT code, with a search for lower electronic states (164 atoms): 122 s on 16 vCPUs (AMD EPYC).", "HSE06-D3(BJ) single points on 4 structures in the DFT code, with a search for lower electronic states (164 atoms): 64 s on one H100.", "ωB97M-V single points on 4 structures in the DFT code, with a search for lower electronic states (164 atoms): 106 s on one H100.", "r²SCAN+rVV10 force constants by finite differences in the DFT code, 5 runs (150 to 164 atoms): 277 to 628 s each on 16 vCPUs (AMD EPYC, AMD EPYC 9755, Intel Xeon).", "r²SCAN+rVV10 force constants by finite differences in the DFT code, 2 runs (10 to 14 atoms): 66 to 106 s each on 8 vCPUs (AMD EPYC 9755).", "search for bound states with the learned potential PET-MAD and D3(BJ) (164 atoms): 406 s on 16 vCPUs (AMD EPYC).", "HSE06-D3(BJ) single point, with a search for lower electronic states (150 atoms): 21 s on one H200.", "ωB97M-V single point, with a search for lower electronic states (150 atoms): 25 s on one H200.", "search for low forms with the learned potential PET-MAD and D3(BJ) (154 atoms): 1,523 s on 16 vCPUs (AMD EPYC).", "r²SCAN+rVV10 relaxation of a molecule in the DFT code, with the learned potential OrbMol-v2 choosing the steps, 2 runs (10 to 14 atoms): 28 to 31 s each on 16 vCPUs (AMD EPYC, Intel Xeon).", "a run of the DFT code that needed more memory, 2 runs (10 to 14 atoms): 49 to 145 s each on 8 vCPUs (AMD EPYC, Intel Xeon).", "ωB97M-V single point of a molecule in the DFT code, with a search for lower electronic states (14 atoms): 170 s on 16 vCPUs (AMD EPYC 9755).", "ωB97M-V single point of a molecule in the DFT code, with a search for lower electronic states (10 atoms): 19 s on one H200."]}